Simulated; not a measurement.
{"formula": "EuBrCl", "space_group": "Pnma", "property": "Bader charges", "method": {"name": "r²SCAN+rVV10, with Bader's analysis of the density", "program": "our DFT code", "known_error": "In our tests on over 100 crystals, our DFT code's and VASP's mean charges of an element differed by 0.01 e in the median, and by about 0.3 e at most, in perchlorates, where our DFT code's match a calculation with all the electrons."}, "notes": ["A Bader charge is not an oxidation state: in a salt it's usually smaller, and in an alloy it also counts how the atoms share the space.", "Our own script averages the atoms' charges, and gives any maximum of the density on a bond between two like atoms of a non-metal or metalloid to those atoms.", "The remaining notes are on the crystal's structure and ground state.", "r²SCAN can make the volume of a compound of divalent Eu 5% too small.", "r²SCAN puts europium's filled 4f states too high, so the real gap may be much wider than r²SCAN's.", "r²SCAN+rVV10 can choose the wrong magnetic order, or give one to a crystal that really has none."], "structure": {"cell": {"a": 7.756, "b": 4.491, "c": 9.027}, "sites": [["Eu", "4c", 0.2328, 0.25, 0.126], ["Br", "4c", 0.4723, 0.25, 0.8319], ["Cl", "4c", 0.356, 0.25, 0.4338]], "relaxed_in": "r²SCAN+rVV10", "starting_structure": "a calculated one from the Materials Project"}, "values": {"mean_charges_e": {"Eu": 1.57, "Br": -0.77, "Cl": -0.8}, "mean_basin_volumes_Å3": {"Eu": 19.9, "Br": 33.0, "Cl": 25.7}}, "ground_state": {"method": "r²SCAN+rVV10", "program": "our DFT code", "energy_above_hull_meV_per_atom": 0, "magnetic_order": "ferromagnetic"}, "run_times": {"this_property": ["Our DFT code, r²SCAN+rVV10 single point with Bader charges (12 atoms, 160 k-points, spin-polarised): 80 s on 16 vCPUs (Intel Xeon)."]}}